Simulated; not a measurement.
{"formula": "C14H30N4O10", "space_group": "P-1", "property": "effective masses", "method": {"name": "r²SCAN+rVV10 without spin–orbit coupling or phonons, as the bare bands' conductivity masses, averaged over each edge's carriers at 300 K", "program": "The DFT code and BoltzTraP2 26.3.1"}, "notes": ["A carrier's mass is the harmonic mean over directions.", "The distance to the next band is the least at one k-point, among the states within 0.1 eV of the edge.", "A density-of-states mass gives the effective density of states at 300 K, and can lie under the conductivity mass where a band isn't parabolic.", "Values are capped at 50 mₑ. A heavier mass is only rough, and the interpolation's noise can make it far too light.", "Coordinates of k are in the reciprocal axes of the conventional cell.", "The remaining notes are on the crystal's structure and ground state.", "In a crystal of molecules, the gap in r²SCAN+rVV10 was typically 35 to 45% narrower than by G₀W₀ in our tests."], "values": {"electron_mass_mₑ": 31, "electron_masses_by_direction_mₑ": {"at 20° from the normal to the bc plane": 17, "at 21° from [1−10]": 38, "at 9° from the normal to the ab plane": "over 50"}, "electron_density_of_states_mass_mₑ": 13, "effective_density_of_conduction_states_at_300_K_per_cm3": 1.2e+21, "conduction_bottom_at": "zone-boundary point k = (0, 0.5, 0)", "distance_to_the_next_conduction_band_eV": 1.08, "hole_mass_mₑ": "over 50", "hole_masses_by_direction_mₑ": {"at 13° from [011]": 34, "at 14° from a": "over 50", "at 17° from [11−1]": "over 50"}, "hole_density_of_states_mass_mₑ": 18, "effective_density_of_valence_states_at_300_K_per_cm3": 1.9e+21, "valence_top_at": "zone-boundary point k = (0, 0, 0.5)", "distance_to_the_next_valence_band_eV": 0.24}, "structure": {"cell": {"a": 7.88, "b": 7.997, "c": 9.022, "alpha": 116.63, "beta": 94.51, "gamma": 99.46}, "sites": [["C", "2i", 0.0567, 0.0385, 0.3759], ["C", "2i", 0.1064, 0.0811, 0.6584], ["C", "2i", 0.0849, 0.5319, 0.3148], ["C", "2i", 0.1649, 0.1198, 0.5321], ["C", "2i", 0.2061, 0.1726, 0.835], ["C", "2i", 0.2765, 0.8035, 0.0792], ["C", "2i", 0.3437, 0.2402, 0.558], ["H", "2i", -0.0187, 0.4154, 0.3021], ["H", "2i", 0.0456, 0.5832, 0.2271], ["H", "2i", 0.1041, 0.0686, 0.2789], ["H", "2i", 0.1101, 0.6467, 0.4435], ["H", "2i", 0.139, 0.7308, 0.04], ["H", "2i", 0.233, 0.3775, 0.1468], ["H", "2i", 0.2777, 0.3867, 0.3397], ["H", "2i", 0.2952, 0.9402, 0.0769], ["H", "2i", 0.3232, 0.8275, 0.2054], ["H", "2i", 0.3107, 0.8525, 0.737], ["H", "2i", 0.345, 0.5438, 0.9436], ["H", "2i", 0.3567, 0.5717, 0.3063], ["H", "2i", 0.355, 0.6799, 0.8438], ["H", "2i", 0.4252, 0.7159, 0.6261], ["H", "2i", 0.5102, 0.7426, 0.0095], ["O", "2i", 0.1903, 0.3391, 0.9337], ["O", "2i", 0.289, 0.0758, 0.8791], ["O", "2i", 0.3193, 0.7172, 0.6777], ["O", "2i", 0.3802, 0.2763, 0.44], ["O", "2i", 0.4463, 0.2935, 0.6928], ["N", "2i", 0.2468, 0.4612, 0.2761], ["N", "2i", 0.3791, 0.6822, 0.9614]], "relaxed_in": "r²SCAN+rVV10", "starting_structure": "a measured one from the Crystallography Open Database"}, "ground_state": {"method": "r²SCAN+rVV10", "program": "dft", "energy_above_hull_meV_per_atom": 99, "magnetic_order": "none"}, "notes_on_the_results": {"notes": ["Electrons, whose edge lies at the zone-boundary point k = (0, 0.5, 0): 17.4 mₑ at 20° from the normal to the bc plane, 38.2 at 21° from [1−10] and 72 at 9° from the normal to the ab plane, with a harmonic mean of 30.8. Their density-of-states mass, with all bands and valleys, is 13.2 mₑ. At the edge's own wavevector, the next band lies 1.15 eV higher. Among the states within 0.1 eV of the edge, that vertical distance falls to about 1.08 eV.", "The valence band comes within 0.02 eV of its top at the zone-boundary point k = (0, 0.5, 0) too.", "Holes, whose edge lies at the zone-boundary point k = (0, 0, 0.5): 34.1 mₑ at 13° from [011], 140 at 14° from a and 260 at 17° from [11−1], with a harmonic mean of 74. Their band comes within 0.02 eV of that edge at the zone-boundary point k = (0, 0.5, 0), where the gap counts as direct. Their density-of-states mass, with all bands and valleys, is 18.1 mₑ. At the edge's own wavevector, the next band lies 0.25 eV lower. Among the states within 0.1 eV of the edge, that vertical distance falls to about 0.24 eV.", "The remaining notes are on the crystal's structure and ground state.", "Its volume ends 5% smaller than in the measured structure from which it began. The calculation leaves out thermal and zero-point expansion."], "on_the_method": {"known_error": "We have no test on crystals of molecules or on bands as narrow as its electrons' and holes', whose masses depend strongly on the functional, and whose real carriers often hop as small polarons."}}, "run_times": {"this_property": ["r²SCAN+rVV10 single point with band energies, 5 runs (58 atoms, 3×3×3 k-mesh): from 4 s (bands at 1 k-point) to 40 s (bands at 320 k-points) on 16 vCPUs, summing to 1.9 min.", "BoltzTraP2, band interpolation and Boltzmann transport (58 atoms, 5 bands, 99 irreducible k-points): 4 s on 4 vCPUs (AMD EPYC).", "Together these used 30 vCPU-minutes."]}}